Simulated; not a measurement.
{"formula": "Bi4Si3O12", "space_group": "I-43d", "property": "the elastic constants, and the bulk, shear and Young's moduli", "method": {"name": "small strains, starting from the crystal as relaxed in AM05", "program": "VASP 6.6.1", "run_in": "AM05", "as_run": ["VASP strained the relaxed crystal, in AM05."], "in_general": "The cell is strained slightly along each independent direction, its atoms are relaxed, and the elastic constants are read from the stresses, in the ground state's own method and magnetic order. The moduli are Hill's means for a dense polycrystal at 0 K. They say how a perfect crystal gives at first, and nothing of when it yields or breaks. Our DFT code, VASP or ABINIT gives the forces and stresses, and our own scripts fit the constants to them. Outside our DFT code they also relax the atoms, and they correct VASP's stress for its cutoff."}, "notes": ["VASP strained the relaxed crystal, in AM05."], "structure": {"cell": {"a": 10.345}, "sites": [["Bi", "16c", 0.0846, 0.0846, 0.0846], ["Si", "12a", 0.375, 0, 0.25], ["O", "48e", 0.039, 0.1186, 0.6893]], "relaxed_in": "AM05", "starting_structure": "a measured one from the Crystallography Open Database"}, "values": {"bulk_modulus_in_GPa": 56, "shear_modulus_in_GPa": 51, "Young's_modulus_in_GPa": 118}, "notes_on_the_results": {"notes": ["Elastic constants in GPa (atoms relaxed under strains of about 1%): C₁₁ = 128, C₁₂ = 20.5, C₄₄ = 49.4.", "A polycrystal, by Hill's mean: bulk modulus 56.4 GPa, shear modulus 51.2 GPa, Young's modulus 118 GPa, Poisson's ratio 0.15."]}, "run_times": {"this_calculation": ["The learned potential PET-OMat, finite-difference Hessian to precondition DFT's relaxation, 3 runs (38 atoms): 5 to 8 s each on 4 vCPUs (AMD EPYC), summing to 21 s.", "VASP, AM05 relaxation in a fixed cell for the elastic constants, 3 runs (38 atoms, 32 k-points): from 6.9 min (3 steps) to 15 min (4 steps) on 32 vCPUs (AMD EPYC), summing to 31 min.", "Together these used 16 vCPU-hours."]}}